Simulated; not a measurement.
{"molecule": "SnCp(OH)", "what": "The cross section and rate for the ionisation of (cyclopentadienyl)(hydroxo)tin by electrons, with its polarisability, in the gas", "formula": "C5H6OSn", "ligands": {"Cp": "cyclopentadienyl", "OH": "hydroxo"}, "about": "Each species is calculated as one molecule in vacuum, in its lowest form found. Molecules are chosen to fill series, and some have never been made.", "series": ["The ions of MCp(OH), in the gas", "The ions of Sn(OH)X, in the gas", "The ions of SnCp₂₋ₙ(OH)ₙ, in the gas"], "method": {"structure": "The lowest form found of the neutral, a singlet, from starts that the learned potential OrbMol-v2 proposed. It was relaxed in ωB97X-D3(BJ), in PySCF.", "cross_section": "The binary-encounter-Bethe (BEB) model of Kim and Rudd (Phys. Rev. A 50, 3954), a formula with no fitted constant, on the binding and kinetic energies of Hartree–Fock orbitals from PySCF 2.15.1. Those are in def2-TZVP. The level with the largest share (95%) of the orbital that ωB97X-D3(BJ)'s ion lacks is moved to ωB97M-V's vertical ionisation energy, as is any that lies above that, and the others keep Hartree–Fock's energies, which are often too deep. The rates depend strongly on those levels, so they're rougher than the peak. It's the total over all the ions that a collision gives, but leaves out excitation followed by autoionisation. Orbitals of like energies are listed together. Atoms beyond Ne have that basis uncontracted, and SBKJC core potentials, after Huo and Kim (Chem. Phys. Lett. 319, 576). Ionisation from those cores is left out.", "on_G₀W₀'s_levels": "The same sum, on ωB97X-D3(BJ)'s orbitals in that basis, with their binding energies from PySCF's G₀W₀ (density-fitted, by analytic continuation), and with no level moved. Each estimates a band of the photoelectron spectrum, without spin–orbit coupling, though beyond about 20 eV a real band often breaks up into satellites. Levels that DFT puts deeper than 40 eV only keep DFT's energies, and are marked so. A level's make-up is Löwdin's, in the free atoms' orbitals.", "dipole_and_polarisability": "ωB97M-V without its VV10 term, in PySCF, with all electrons in x2c-TZVPPall and diffuse functions. The polarisability is the electronic part alone, from the dipole in small static fields."}, "checks_against_measurements": ["On 13 measured peak cross sections of main-group molecules (etchants, CO2 and halides of Si, Ga, Ge and Sn), BEB on Hartree–Fock's levels is off by a mean of 1.54 Å² (20.6%), and it misses the limits that were set beforehand (20% in values, 50% in their differences, and 85% of those with the right sign). Its mean signed error is -9.8%, and its largest is 3.71 Å². Its differences between related molecules are 38% off, and 10 of the 11 that are clearly not zero have the right sign. On those 13, BEB on G₀W₀'s levels is off by 22.7%, and misses the limits too. On 7 more (alcohols, oxides of nitrogen and C2H2), which are too few to judge, the two are off by 12.5% and 20.6%, or 16.1% and 19.5% with a rough value for SiMe4.", "The rates, and the cross sections away from the peak, aren't checked.", "On 240 measured photoelectron bands up to 20 eV, of 50 small closed-shell molecules with no metal (matched in order), G₀W₀ is off by a mean of 0.24 eV (1.6%) and at most 1.0 eV, which passes the limit of 3% that was set beforehand. On 58 measured first bands of closed shells, many with heavy atoms, G₀W₀ is off by a mean of 0.15 eV (1.3%) and at most 0.5 eV, which passes the limit of 3% that was set beforehand. Radicals' aren't checked.", "On 16 measured polarisabilities (of hydrides, halides, three metallocenes and OsO4), ωB97M-V is off by a mean of 0.31 Å³ (3.6%), which passes the limit of 6% that was set beforehand, as do its trends. It had no case like this one, so this counts as unchecked."], "vertical_ionisation_energy_eV": {"ωB97M-V": 8.54, "PBE0-D3(BJ)": 8.48, "r²SCAN-D4": 8.42, "B2GP-PLYP-D3(BJ)": 8.58, "CCSD(T)": 8.61}, "Hartree–Fock_orbitals_[binding_eV,kinetic_eV,electrons]": [[8.7, 25.9, 4, "moved to the ionisation energy"], [9.5, 26.6, 2], [12.6, 54.8, 2], [13.8, 44.5, 2], [14.4, 36.7, 4], [14.9, 34.7, 4], [15.7, 33.8, 2], [17.8, 35.0, 2], [19.2, 26.0, 2], [20.2, 35.6, 4], [26.1, 40.9, 4], [31.8, 37.5, 2], [34.4, 71.4, 2], [305.8, 435.9, 10], [558.2, 794.5, 2]], "BEB_cross_section_Å²": {"10 eV": 0.72, "12 eV": 1.92, "15 eV": 3.69, "20 eV": 7.15, "30 eV": 12.1, "50 eV": 16.1, "70 eV": 16.8, "100 eV": 16.1, "200 eV": 12.7, "500 eV": 7.36, "1000 eV": 4.45}, "its_peak": {"eV": 70, "Å²": 16.8}, "BEB_rate_coefficient_for_Maxwellian_electrons_m³_per_s": {"kT = 2 eV": {"value": 9.1e-16, "with_the_methods'_highest_and_lowest_ionisation_energies": [8.8e-16, 9.7e-16]}, "kT = 3 eV": {"value": 5.6e-15, "with_the_methods'_highest_and_lowest_ionisation_energies": [5.5e-15, 5.8e-15]}, "kT = 5 eV": {"value": 2.9e-14, "with_the_methods'_highest_and_lowest_ionisation_energies": [2.9e-14, 3e-14]}, "kT = 10 eV": {"value": 1.3e-13, "with_the_methods'_highest_and_lowest_ionisation_energies": [1.3e-13, 1.3e-13]}}, "on_G₀W₀'s_levels": {"G₀W₀_levels_[binding_eV,kinetic_eV,electrons,make-up]": [[8.7, 27.4, 2, "79% C 2p"], [8.7, 30.5, 2, "85% C 2p"], [9.3, 34.5, 2, "34% Sn 5s, 33% O 2p"], [11.0, 52.8, 2, "87% O 2p"], [12.4, 42.1, 2, "55% O 2p"], [13.0, 37.2, 4, "78% C 2p"], [13.5, 35.5, 4, "70% C 2p, 25% H 1s"], [14.2, 38.3, 2, "41% C 2p, 34% O 2p"], [16.2, 29.7, 2, "35% O 2p, 27% Sn 5s"], [17.3, 26.4, 2, "57% C 2p, 29% H 1s"], [17.9, 36.3, 4, "48% C 2p, 25% C 2s"], [22.3, 41.6, 4, "55% C 2s, 30% C 2p"], [26.7, 38.1, 2, "64% C 2s, 24% C 2p"], [29.3, 71.6, 2, "74% O 2s"], [279.7, 435.4, 10, "99% C 1s", "DFT's"], [521.9, 793.9, 2, "100% O 1s", "DFT's"]], "BEB_cross_section_Å²": {"10 eV": 0.625, "12 eV": 1.8, "15 eV": 4.08, "20 eV": 8.12, "30 eV": 13.7, "50 eV": 18.0, "70 eV": 18.7, "100 eV": 17.9, "200 eV": 14.0, "500 eV": 8.11, "1000 eV": 4.89}, "its_peak": {"eV": 69, "Å²": 18.7}, "BEB_rate_coefficient_for_Maxwellian_electrons_m³_per_s": {"kT = 2 eV": 8.9e-16, "kT = 3 eV": 5.8e-15, "kT = 5 eV": 3.2e-14, "kT = 10 eV": 1.4e-13}, "agreement": "Its first level, at 8.67 eV, is 1% above ωB97M-V's vertical ionisation energy without its spin–orbit shift. Its peak is 11% above that on Hartree–Fock's levels, and its rate at kT = 3 eV is 4% above theirs."}, "in_ωB97M-V": {"dipole_moment_D": 1.81, "mean_polarisability_Å³": 15.4}, "atoms_in_ωB97X-D3(BJ)_Å": "Sn 0.000 0.000 0.000; C 2.146 -1.100 0.109; C 2.704 -0.193 -0.841; C 2.171 -0.498 -2.111; C 1.283 -1.585 -1.979; C 1.252 -1.975 -0.607; H 2.422 -1.201 1.159; H 3.416 0.601 -0.614; H 2.378 0.045 -3.034; H 0.709 -2.051 -2.782; H 0.746 -2.844 -0.183; O -0.544 -0.842 1.739; H -1.296 -0.444 2.191", "run_times": ["ωB97X-D3(BJ) relaxations of a neutral species, with its vibrations, and its single points in four functionals and with spin–orbit coupling, and its ions at that structure, its Hartree–Fock orbitals and its dipole in small fields, in PySCF (13 atoms): 596 s on 8 vCPUs (AMD EPYC).", "ωB97X-D3(BJ) single points of a neutral and its cation, with the neutral's Hartree–Fock orbitals and G0W0 levels, in PySCF (13 atoms): 101 s on 8 vCPUs (AMD EPYC)."]}